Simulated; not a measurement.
{"formula": "Si3Cl8", "space_group": "F-43c", "property": "Bader charges", "method": {"name": "r²SCAN+rVV10, with Bader's analysis of the density", "program": "our DFT code", "known_error": "In our tests on over 100 crystals, our DFT code's and VASP's mean charges of an element differed by 0.01 e in the median, and by about 0.3 e at most, in perchlorates, where our DFT code's match a calculation with all the electrons."}, "notes": ["Sites are numbered by element in the order of the structure's list, and are given only where an element's atoms differ by 0.05 e or more.", "A Bader charge is not an oxidation state: in a salt it's usually smaller, and in an alloy it also counts how the atoms share the space.", "Our own script averages the atoms' charges, and gives any maximum of the density on a bond between two like atoms of a non-metal or metalloid to those atoms.", "The remaining notes are on the crystal's structure and ground state.", "In a crystal of molecules, the gap in r²SCAN+rVV10 was typically 35 to 45% narrower than by G₀W₀ in our tests."], "structure": {"cell": {"a": 16.966}, "sites": [["Si", "8a", 0, 0, 0], ["Si", "8b", 0.25, 0.25, 0.25], ["Si", "32e", 0.0796, 0.0796, 0.0796], ["Cl", "32e", 0.3187, 0.3187, 0.3187], ["Cl", "96h", 0.0175, 0.1173, 0.1751]], "relaxed_in": "r²SCAN+rVV10", "starting_structure": "a measured one from the Crystallography Open Database"}, "values": {"mean_charges_e": {"Si": 2.01, "Cl": -0.75}, "charges_of_unlike_sites_e": {"Si1": 0.55, "Si2": 3.01, "Si3": 2.12}, "mean_basin_volumes_Å3": {"Si": 9.6, "Cl": 33.9}}, "ground_state": {"method": "r²SCAN+rVV10", "program": "our DFT code", "energy_above_hull_meV_per_atom": 23, "magnetic_order": "none"}, "notes_on_the_results": {"notes": ["The remaining notes are on the crystal's structure and ground state.", "Its volume ends 6% smaller than in the measured structure from which it began. The calculation leaves out thermal and zero-point expansion."]}, "run_times": {"this_property": ["Our DFT code, r²SCAN+rVV10 single point with Bader charges (44 atoms, 4×4×4 k-mesh): 39 s on 16 vCPUs (Intel Xeon)."]}}